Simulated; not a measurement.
{"formula": "Zn3Ga3Al2", "space_group": "P-1", "property": "plasma frequency and Fermi velocity", "method": {"name": "r²SCAN", "program": "The DFT code and BoltzTraP2 26.3.1", "known_error": "In our tests on 28 metals, its plasma frequencies missed the measured ones by 13% in the median and were mostly too high, most of all in the magnets Fe and FeSn, at 1.7 and 2.6 times the measured."}, "notes": ["BoltzTraP2 interpolated the bands from 6338 irreducible k-points. The sums over the Fermi surface are at 300 K, without spin–orbit coupling. The plasma frequency is Drude's, unscreened. All electrons are taken to have one mean free path λ, which isn't calculated. Correlations that make electrons heavier are left out."], "values": {"plasma_frequency_eV": 9.25, "rms_fermi_velocity_1e5_m_per_s": 13.0, "resistivity_times_mean_free_path_1e-16_ohm_m2": 7.87, "lowest_plasma_frequency_eV": 8.34, "highest_plasma_frequency_eV": 10.23, "resistivity_times_mean_free_path_along_best_axis_1e-16_ohm_m2": 6.66, "resistivity_times_mean_free_path_along_worst_axis_1e-16_ohm_m2": 9.35}, "structure": {"cell": {"a": 4.105, "b": 3.974, "c": 8.102, "alpha": 81.5, "beta": 85.4, "gamma": 93.59}, "sites": [["Zn", "1a", 0, 0, 0], ["Zn", "2i", 0.1838, 0.6642, 0.7401], ["Ga", "1e", 0.5, 0.5, 0], ["Ga", "2i", 0.3107, 0.8486, 0.2586], ["Al", "2i", 0.2474, 0.2544, 0.501]], "relaxed_in": "r²SCAN", "starting_structure": "a calculated one from the Alexandria database"}, "ground_state": {"method": "r²SCAN", "program": "dft", "energy_above_hull_meV_per_atom": 84, "magnetic_order": "none"}, "notes_on_the_results": {"notes": ["The plasma frequency is 10.23 eV at 6° from [1−10], 9.08 at 25° from [110] and 8.34 at 17° from c, with a root mean square of 9.25. On their own k-mesh, these sums have 0.31 states per eV and atom at the Fermi level.", "The resistivity times λ is 6.66 × 10⁻¹⁶ Ω m² at 6° from [1−10], 8.06 at 21° from [110] and 9.35 at 13° from c, with a harmonic mean of 7.87."]}, "run_times": {"this_property": ["r²SCAN single point with band energies, 12 runs (8 atoms, 360 k-points): from 10 s (bands at 302 k-points) to 22 s (bands at 1,267 k-points) on 16 vCPUs (AMD EPYC), summing to 3.4 min.", "BoltzTraP2, band interpolation and Boltzmann transport, 3 runs (8 atoms): from 15 s (9 bands, 302 irreducible k-points) to 29 s (8 bands, 2,278 irreducible k-points) on 4 vCPUs (AMD EPYC), summing to 62 s.", "BoltzTraP2, band interpolation and Boltzmann transport (8 atoms, 9 bands, 6,338 irreducible k-points): 79 s on 32 vCPUs (AMD EPYC).", "Together these used 1.7 vCPU-hours."]}}